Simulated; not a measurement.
{"step": "CCHCHCHCCH2CH2CO* → CCHCHCHCCHCH2CO* + H*", "face": "Rh(111)", "about": "Part of a network of reactions for the thermal atomic layer deposition of Rh on itself. The slab was cut from the crystal at rev-vdW-DF2's lattice (a = 3.811 Å), and is 6.6 Å thick, with its lowest 50% of atoms held. In rev-vdW-DF2's tests of this slab with Cl, CO and an adatom, a finer k-mesh than the energies' moved an energy of adsorption by up to 0.01 eV (0.6%), a wider cell (where the site was the same) by 0.04 eV (2.1%), and more held layers by 0.06 eV (3.0%), where the percentages are of those energies' mean size. The clean slab has no moment in rev-vdW-DF2, but r²SCAN+rVV10 has a magnetic state that is 3 meV an atom lower, which isn't used.", "method": "Plane-wave PAW DFT in our DFT code. rev-vdW-DF2 made the structures and vibrations, from starts that learned potentials proposed, and r²SCAN+rVV10, optB88-vdW and RPBE are single points on those structures. optB88-vdW is close kin to rev-vdW-DF2, so their agreement shows little, and RPBE has no dispersion, so it binds large fragments too weakly. A star marks what is adsorbed. Each fragment is alone in its cell on a clean face, where a film that grows is crowded and rough. Energies are electronic, with no zero-point energy unless they say so. The slab is Rh64, with its lowest 32 atoms held, in a cell of 1.01 nm² by 22.5 Å, with a dipole correction. Its k-mesh is 2×2 shifted for structures and 3×3 shifted for energies, which are extrapolated from a Gaussian smearing of 0.2 eV. Each energy had a search for lower electronic states. rev-vdW-DF2's also tested for a magnet, and the other methods have spin only where it found one. Wavenumbers are with the slab held still, so by the reduced mass the stretch of a bond to one of its atoms is too low, by up to about half where that atom is much the lighter. Reactants and products are each at their lowest found, and apart, from runs that aren't among those timed here. Atoms count as bonded within 1.22 times the sum of their covalent radii plus 0.1 Å, and hollows of different stacking aren't told apart.", "search": "The learned potential PET-MAD began 18 scans and 40 guesses with the bonds half made, and refined the lowest, which it also tried at 24 other places. Another learned potential climbed from 32 copies of the lowest tops. DFT tried 4 of the lowest paths, and a lower one may exist. Moves between sites and conformers are taken to be faster than the step. One calculator jumped between all these structures, which is the likely cause of any warning on its trajectory's energy.", "known_errors": ["Against 15 barriers of small molecules on Ru, Rh, Ir and NiAl, derived from measurements (three are those of functionals that match molecular beams, one of them RPBE), the mean absolute error was 0.41 eV (46% of the mean size) in rev-vdW-DF2, 0.50 (55%) in r²SCAN+rVV10, 0.35 (39%) in optB88-vdW and 0.16 (18%) in RPBE. On average rev-vdW-DF2 put the 7 from the gas 0.56 eV (77%) too low, the 5 splittings on the surface 0.29 eV (31%) too low and the 3 recombinations 0.28 eV (22%) too high. In rev-vdW-DF2, 29 differences between them of over 0.2 eV (0.87 on average) were 58% off, and 86% had the right sign. So rev-vdW-DF2 missed our pass mark (0.2 eV and 25%, with differences under 50% off and 85% right in sign). RPBE met it. Trends between faces are barely tested. No measured case had a halogen, a precursor or a large ligand, or was on Mo or a silicide.", "A random 162 steps were searched again on PET-MAD alone, about three times as hard and from another seed. In rev-vdW-DF2 its top was over 0.1 eV lower (about 14% of a typical barrier) in 24, and that much higher in 11. Only 10 of the lower ones were converged saddles that lead to the products, and those were at most 0.5 eV lower.", "As a test of the program alone, VASP made r²SCAN+rVV10 single points on the same structures for 1099 steps of smaller fragments without spin. Its barriers differed from our DFT code's by a mean 0.004 eV (0.6% of their mean size), and by at most 0.03."], "outcome": "The top is a saddle that was converged on DFT's forces, with a negative curvature along its mode. DFT relaxations from its two sides gave the structures before and after it. Those could stop at 0.05 eV/Å, so either may be a shelf and no true minimum.", "top_above_the_reactants_eV": {"rev-vdW-DF2": 0.67, "r²SCAN+rVV10": 0.64, "optB88-vdW": 0.79, "RPBE": 0.88, "range": "0.24 eV, 32% of their mean size (0.15 eV without RPBE)"}, "reaction_energy_eV": {"rev-vdW-DF2": -0.09, "r²SCAN+rVV10": -0.17, "optB88-vdW": 0.02, "RPBE": 0.14, "range": "0.31 eV, 295% of their mean size (0.19 eV without RPBE)", "signs": "differ, but only by RPBE's"}, "rates": {"about": "By transition-state theory, at kT/h over the highest in free energy of the top and the two sides, with no tunnelling, diffusion or count of equivalent paths. Where two fragments meet, a constant is per site, and is to be multiplied by both coverages. The adsorbate's atoms vibrate harmonically on a rigid slab, with imaginary modes and those under 50 cm⁻¹ raised to that, which understates the entropy of what is loosely bound.", "°C": [200, 300, 400], "forward": {"rev-vdW-DF2_zero_point_change_to_the_top_eV": -0.18, "rev-vdW-DF2_prefactor_over_the_top_at_300_°C_per_s": "8.3e+12", "log10_rate_constant_per_s": {"rev-vdW-DF2": [7.6, 8.6, 9.3], "r²SCAN+rVV10": [7.9, 8.9, 9.5], "optB88-vdW": [6.3, 7.5, 8.4], "RPBE": [5.3, 6.7, 7.7], "range": [2.6, 2.2, 1.8], "range_without_RPBE": [1.6, 1.4, 1.1]}}, "backward": {"rev-vdW-DF2_zero_point_change_to_the_top_eV": 0.0, "rev-vdW-DF2_prefactor_over_the_top_at_300_°C_per_s": "9.8e+12", "log10_rate_constant_per_s": {"rev-vdW-DF2": [4.9, 6.4, 7.4], "r²SCAN+rVV10": [4.4, 5.9, 7.0], "optB88-vdW": [4.7, 6.2, 7.3], "RPBE": [5.0, 6.4, 7.4], "range": [0.6, 0.5, 0.4], "range_without_RPBE": [0.5, 0.5, 0.4]}}}, "in_rev-vdW-DF2": {"apart": {"CCHCHCHCCH2CH2CO*": "C to 3 Rh; C to 1 Rh (×4); C to 2 Rh; O to 1 Rh", "CCHCHCHCCHCH2CO*": "C to 3 Rh (×2); C to 1 Rh (×4); C to 2 Rh; O to 1 Rh", "H*": "H to 3 Rh"}, "along_the_path": {"before": {"eV_against_the_top_on_the_structures_mesh": -0.38, "parting_C9–H11_Å": 1.11, "bonded": "C to 3 Rh; C to 1 Rh (×3); C to 2 Rh (×2); O to 1 Rh"}, "top": {"eV_against_the_top_on_the_structures_mesh": 0.0, "parting_C9–H11_Å": 1.43, "bonded": "C to 3 Rh; C to 1 Rh (×3); C to 2 Rh (×2); H to 1 Rh; O to 1 Rh"}, "after": {"eV_against_the_top_on_the_structures_mesh": -0.69, "parting_C9–H11_Å": 3.4, "bonded": "C to 3 Rh (×2); C to 1 Rh (×3); H to 3 Rh; C to 2 Rh; O to 1 Rh"}}, "at_the_top": {"bonds_to_the_slab_Å": {"C1–Rh(s)": [1.94, 1.97, 2.07], "C2–Rh(s)": [2.18], "C6–Rh(s)": [2.17], "C8–Rh(s)": [2.06, 2.14], "C9–Rh(s)": [2.24], "H11–Rh(s)": [1.72], "C15–Rh(s)": [2.06, 2.15], "O16–Rh(s)": [2.1]}, "own_bonds_Å": {"C1–C2": 1.43, "C2–C4": 1.43, "C4–C6": 1.43, "C6–C8": 1.46, "C8–C9": 1.47, "C9–C12": 1.52, "C12–C15": 1.52, "C15–O16": 1.29}, "bader_charge_e": -0.87, "bader_charges_e": {"C1": -0.32, "C2": -0.06, "C4": -0.04, "C6": -0.08, "C8": -0.18, "C9": -0.07, "C12": 0.05, "C15": 0.54, "O16": -1.01}, "work_function_eV": {"clean": 5.43, "with_it": 4.35}, "d_band_centre_of_the_bonded_atoms_when_clean_eV": -1.77, "largest_move_of_a_slab_atom_Å": 0.27, "wavenumbers_cm-1": "761i 127 141 170 185 224 260 283 333 347 356 398 425 477 488 503 556 565 611 702 767 782 811 851 908 937 957 1010 1037 1084 1129 1155 1166 1182 1239 1269 1317 1331 1376 1388 1403 1608 2913 2948 2957 2984 3054 3069", "structure_Å": "C1 0.00 0.00 1.28; C2 -1.03 -0.47 2.15; H3 -0.94 -1.42 2.69; C4 -2.19 0.33 2.36; H5 -3.04 -0.15 2.86; C6 -2.28 1.74 2.15; H7 -3.09 2.23 2.71; C8 -1.16 2.57 1.72; C9 -1.09 3.91 2.31; H10 -1.91 4.07 3.04; H11 -1.56 4.97 1.47; C12 0.21 4.56 2.77; H13 0.85 3.81 3.26; H14 -0.02 5.35 3.51; C15 1.01 5.20 1.65; O16 2.05 5.89 2.01; Rh(s) -1.46 -0.77 0.04; Rh(s) -0.03 1.68 0.25; Rh(s) 1.33 -0.76 0.10; Rh(s) -2.86 1.56 0.07; Rh(s) -1.48 3.93 0.11; Rh(s) 1.32 3.96 0.04; Rh(s) -0.06 6.26 0.12; Rh(s) 2.67 6.27 0.04"}}, "run_times": ["a search for a fragment's poses with the learned potential PET-MAD (80 atoms): 708 s on 16 vCPUs (Intel Xeon).", "a search for a step's saddles with the learned potential PET-MAD (80 atoms): 1,186 s on 16 vCPUs (AMD EPYC).", "rev-vdW-DF2 search for a saddle and its ends in our DFT code, with the learned potential PET-MAD choosing the steps, 2 runs (80 atoms): 380 to 1,092 s each on 16 vCPUs (AMD EPYC, Intel Xeon).", "rev-vdW-DF2 relaxation of a slab in our DFT code (64 atoms): 27 s on 16 vCPUs (AMD EPYC).", "rev-vdW-DF2 single point on a slab in our DFT code, with a search for lower electronic states, 3 runs (64 to 80 atoms): 21 to 910 s each on 16 vCPUs (AMD EPYC, Intel Xeon).", "r²SCAN+rVV10 single point on a slab in our DFT code, with a search for lower electronic states, 2 runs (64 to 80 atoms): 103 to 234 s each on 16 vCPUs (AMD EPYC, Intel Xeon).", "optB88-vdW single point on a slab in our DFT code, with a search for lower electronic states, 2 runs (64 to 80 atoms): 43 to 75 s each on 16 vCPUs (AMD EPYC, Intel Xeon).", "RPBE single point on a slab in our DFT code, with a search for lower electronic states, 2 runs (64 to 80 atoms): 26 to 55 s each on 16 vCPUs (AMD EPYC, Intel Xeon).", "searches for saddles and their ends with a learned potential, and not DFT (80 atoms): 19 s on one shared H100.", "rev-vdW-DF2 force constants of an adsorbate by finite differences in our DFT code, 3 runs (80 atoms): 324 to 1,082 s each on 16 vCPUs (AMD EPYC, Intel Xeon)."]}